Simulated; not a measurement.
{"formula": "Sn4As3", "space_group": "R-3m", "property": "the optical frequencies, with the atoms that move in each", "method": {"name": "lattice dynamics at Γ, starting from the crystal as relaxed in LAK", "program": "VASP 6.6.1", "run_in": "LAK", "as_run": ["VASP calculated the vibrations at Γ from displacements in LAK, for the relaxed crystal."], "in_general": "The harmonic frequencies at the zone centre of the primitive cell are calculated in the ground state's own method and magnetic order, for a metal or an insulator. They leave out the longitudinal shift, anharmonicity and the rest of the zone, so they can't show that a crystal is stable. Against 15 or more crystals' measurements, r²SCAN's and HSE06's highest frequency was typically 2 or 3% off, more if soft. Our DFT code gives the force constants, or VASP the forces on displaced atoms, from which our own scripts take them. The scripts impose the crystal's symmetry and the acoustic sum rule, and find the modes.", "caveats": ["An imaginary frequency means that in LAK the crystal would distort along that vibration."]}, "notes": ["VASP calculated the vibrations at Γ from displacements in LAK, for the relaxed crystal."], "caution": "Some of these results are doubtful; see the notes after them.", "values": {"lowest_optical_vibration_at_Γ_in_cm⁻¹": -39, "highest_vibration_at_Γ_without_the_longitudinal_shift_in_cm⁻¹": 173}, "structure": {"cell": {"a": 4.202, "c": 38.8}, "sites": [["Sn", "6c", 0, 0, 0.132], ["Sn", "6c", 0, 0, 0.2917], ["As", "3a", 0, 0, 0], ["As", "6c", 0, 0, 0.4303]], "relaxed_in": "LAK", "starting_structure": "a calculated one from the Materials Project"}, "notes_on_the_results": {"notes": ["Optical vibrations at Γ in cm⁻¹, each with the element that has the largest share of its kinetic energy: 39i (×2, 77% Sn), 15 (67% Sn), 27 (×2, 63% Sn), 59 (56% Sn), 60 (×2, 100% Sn), 101 (×2, 83% As), 115 (95% Sn), 118 (76% As), 154 (×2, 63% As), 161 (×2, 62% As), 171 (52% As), 173 (59% As).", "An imaginary frequency means that in LAK the crystal would distort along that vibration. Moving the atoms along the vibration at 39i cm⁻¹ would lower the space group to Cm or C2, or further, depending on how its components are combined.", "By site, the lowest vibration's kinetic energy is 61% Sn2, 23% As2 and 17% Sn1.", "With an imaginary vibration, no element's frequency in step with its copies is given, nor the root mean square of all."]}, "run_times": {"this_calculation": ["VASP, LAK forces in one displaced cell for Γ phonons, 8 runs (7 atoms, 432 k-points): 4.6 to 8.1 min each on 16 vCPUs, summing to 55 min."]}}